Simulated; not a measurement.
{"material": "amorphous SiO₂/largely crystalline HfO₂ with an oxide layer of 75% Gd and 25% B", "family": "dipole layers between amorphous silica and largely crystalline hafnia", "design": {"dopant": "B", "codopant": "Gd", "share": 75}, "added_cations_1e14_per_cm2": {"B": 1.81, "Gd": 5.44}, "method": "Learned potentials made this structure. NEP89 quenched the two films, and PET-MAD relaxed them, and then, with every mass set to 25 u, melted the middle of the stack at 5000 K, held it at 3200 K for 4.5 ps, cooled it to 1400 K in 9 ps and then to 100 K, and relaxed it. r²SCAN in VASP at 420 eV (PAW, Γ point, dipole correction) then relaxed it for up to 12 steps, towards 0.12 eV/Å. Atoms tagged 0 stayed where the potentials put them, and those tagged 2 moved as one body. A threshold shift is the vacuum step of a blank, which is the same stack with a layer of HfO₂, less this stack's. The learned potential is poor for open 4f shells, so it melted Y in place of Gd, and only the DFT relaxation tells the two apart. There Gd is trivalent, with its 4f electrons held in the core, so their levels are left out of the gap. Our DFT code has no PAW file of Eu, Gd or Yb with 4f in the core, so VASP calculated these cells. The undoped ones are our DFT code's.", "check_against_measurements": "This method missed its check: for six elements, differences between mean shifts were 0.32 V off, where 0.25 was allowed and predicting no change gives 0.44. That supports a large change's direction, and not its size. The other quantities are unchecked. No measured shift was compared for B. Measured with Gd alone, in other stacks: about −0.35 V from a cap of unknown dose, though +0.11 V without the gate's silicon overlayer (Caraveo-Frescas et al., Applied Physics Letters, 2012).", "limits": "There is no silicon channel, gate metal or fixed charge, and the layer was put at the interface by hand. The potentials have no explicit long-range electrostatics. PET-MAD's energies favour large dipoles more than r²SCAN's do, so it probably exaggerates differences between layers. The slab's free faces can set its gap. The melt's height is fixed by an assumed volume for each oxide, which the added thickness mostly repeats.", "note": "This is one small glass. Its step scatters from glass to glass by 0.6 to 1.2 V, depending on the layer, so only the mean of many is a prediction. A state's shares are of its weight inside VASP's PAW spheres, and another division would give other shares.", "zero_of_the_shifts": "The blank only adds HfO₂ to HfO₂, which should shift nothing, yet its vacuum step lies 0.26 ± 0.05 V from that of the stack with no layer, for an unknown cause. So the zero of these shifts is unsure by about that much, and those from the blank were mostly more negative than the measured ones.", "threshold_shift_of_all_cells_V": {"mean": -0.361, "standard_error": 0.087, "cells": 128, "mean_from_the_stack_with_no_layer": -0.096}, "r2SCAN": {"vacuum_step_hafnia_less_silica_eV": -0.193, "slab_gap_eV": 3.149, "highest_filled_state_shares": {"O": 0.95, "Si": 0.0, "Hf": 0.02, "Gd": 0.03, "B": 0.0}, "lowest_empty_state_shares": {"O": 0.53, "Si": 0.47, "Hf": 0.0, "Gd": 0.0, "B": 0.0}, "threshold_shift_V": -1.669, "largest_force_left_eV_per_angstrom": 0.552, "dopants": {"B": {"effective_coordination_number": 2.96, "oxygen_bond_angstrom": 1.382, "share_of_its_oxygens_on_Si": 0.17, "share_of_its_oxygens_on_Hf": 0.5}, "Gd": {"effective_coordination_number": 5.26, "oxygen_bond_angstrom": 2.286, "share_of_its_oxygens_on_Si": 0.32, "share_of_its_oxygens_on_Hf": 0.6}}, "Si_O_Si_bridges": 43, "oxygens_on_one_Si": 9, "O_O_bonds": 0}, "structure_from_the_learned_potentials": {"cell_angstrom": [10.5, 10.5, 29.0], "elements": "O O O O Si O Si O O O O O Si O O Si Si Si O Si Si O O O Si O Si O O Si O O O Si O O O O O Si Si O O Si O O O O O Si Si O O O O O O Si Si O Si O O O Si Si O O Si O O Si O Hf Hf O O O O O O O O O O O O Hf O O Hf Hf O O O Hf Hf O O Hf O Hf Hf O Hf Hf Hf Hf O O Hf O Hf O O O O O O O O O O Hf O O O O Hf Hf Hf Hf O O O O Hf O Hf O O Hf O O Gd Gd Gd O O O O O O O O Gd B O Gd B O O O Gd", "tags": "01001111001000010100011011110001001000001110110010001011111100011010110121211222221112211222122211121112112111222212111121112122211212222221211111111111111111111111", "positions_angstrom": [[7.958, 3.794, 7.664], [6.296, 8.593, 9.99], [5.118, 6.359, 5.364], [9.864, 5.05, 6.114], [3.016, 9.383, 9.74], [0.583, 3.098, 9.648], [3.28, 4.092, 10.932], [6.989, 8.145, 12.42], [9.252, 0.925, 7.816], [0.346, 1.408, 5.683], [4.677, 3.71, 11.636], [6.62, 9.999, 7.678], [1.799, 3.466, 8.627], [5.679, 4.941, 7.453], [5.818, 0.955, 5.505], [0.062, 6.536, 11.744], [1.825, 1.175, 6.36], [6.801, 7.409, 11.032], [1.164, 7.209, 6.571], [4.845, 2.131, 6.056], [5.746, 4.946, 5.82], [6.439, 3.752, 9.74], [8.552, 0.662, 10.381], [1.703, 10.051, 6.366], [1.632, 10.474, 12.288], [3.858, 6.813, 13.157], [7.099, 4.014, 13.943], [7.202, 4.123, 12.301], [5.318, 7.782, 7.694], [0.31, 5.913, 7.145], [3.46, 8.271, 6.019], [1.996, 9.189, 13.13], [8.858, 8.914, 8.845], [5.643, 9.071, 8.627], [3.497, 8.177, 10.716], [2.117, 8.838, 8.445], [7.311, 4.863, 5.356], [4.976, 3.59, 5.304], [1.847, 2.175, 7.648], [2.095, 8.552, 6.846], [9.322, 7.44, 9.421], [9.956, 6.932, 13.135], [0.026, 0.003, 11.944], [9.296, 1.217, 6.186], [6.7, 5.382, 14.693], [3.194, 3.501, 9.408], [4.357, 10.012, 8.945], [9.771, 6.56, 8.171], [8.093, 6.816, 10.216], [6.4, 3.652, 8.137], [5.002, 7.804, 6.094], [8.697, 2.614, 5.61], [10.228, 5.036, 11.215], [8.28, 0.032, 5.637], [10.491, 7.606, 10.491], [5.548, 8.386, 15.508], [3.392, 5.661, 10.623], [8.747, 10.48, 8.987], [9.269, 1.007, 11.928], [1.666, 6.618, 12.041], [6.719, 10.214, 6.041], [3.318, 1.574, 5.782], [5.481, 2.404, 7.566], [9.878, 2.516, 11.876], [0.388, 3.566, 11.182], [8.514, 4.124, 6.168], [2.316, 10.463, 10.741], [6.064, 8.851, 5.416], [6.086, 4.428, 11.187], [5.904, 6.053, 11.094], [1.253, 4.799, 7.878], [3.246, 6.88, 11.673], [6.295, 2.4, 21.872], [7.925, 9.837, 19.751], [7.76, 2.398, 23.265], [8.521, 9.914, 15.51], [10.073, 4.154, 20.067], [1.042, 5.901, 21.875], [1.043, 9.405, 21.872], [1.045, 2.404, 21.882], [9.018, 9.414, 21.674], [3.806, 7.654, 23.631], [6.626, 2.287, 16.771], [9.381, 2.888, 17.401], [2.568, 0.017, 19.364], [6.612, 4.146, 23.694], [3.77, 9.415, 21.676], [0.872, 9.286, 19.306], [5.244, 0.183, 15.256], [3.805, 4.152, 23.642], [5.182, 7.649, 22.165], [7.765, 5.897, 23.264], [4.984, 6.227, 17.766], [1.368, 7.653, 23.684], [9.021, 2.401, 21.683], [5.176, 0.651, 22.164], [1.535, 6.745, 17.319], [4.24, 9.575, 17.167], [2.477, 5.135, 18.3], [10.426, 0.654, 22.167], [4.97, 0.704, 19.995], [6.652, 7.159, 18.318], [4.273, 9.339, 19.131], [6.618, 7.648, 23.69], [3.903, 5.912, 19.445], [4.937, 2.238, 15.73], [7.765, 9.402, 23.261], [3.247, 1.907, 19.58], [7.96, 1.364, 19.4], [0.014, 0.557, 20.065], [2.515, 5.901, 23.261], [6.292, 9.4, 21.875], [2.513, 2.402, 23.269], [9.052, 4.152, 23.638], [1.514, 2.519, 18.628], [1.361, 0.651, 23.693], [2.672, 1.967, 15.46], [4.02, 4.134, 15.917], [2.652, 7.771, 19.014], [6.391, 9.266, 18.614], [9.052, 0.65, 23.639], [0.038, 7.644, 20.115], [4.832, 4.132, 19.994], [9.158, 5.983, 19.619], [6.609, 0.651, 23.69], [9.324, 9.531, 18.439], [3.803, 0.654, 23.638], [1.364, 4.155, 23.696], [10.43, 7.654, 22.162], [9.943, 2.364, 19.2], [9.405, 8.576, 16.633], [10.429, 4.15, 22.17], [7.498, 5.189, 18.744], [9.019, 5.903, 21.678], [9.057, 7.655, 23.631], [3.772, 5.898, 21.678], [2.514, 9.405, 23.259], [3.77, 2.406, 21.683], [5.177, 4.147, 22.169], [4.15, 2.392, 17.916], [6.294, 5.896, 21.879], [2.309, 3.549, 16.856], [5.075, 7.576, 20.015], [7.946, 7.227, 16.801], [4.747, 6.243, 15.223], [6.441, 2.916, 18.764], [1.494, 7.428, 14.099], [2.753, 6.976, 15.827], [7.912, 7.624, 19.827], [10.166, 6.116, 17.958], [1.934, 3.676, 11.758], [0.396, 1.485, 14.976], [8.562, 3.639, 14.592], [8.185, 0.76, 13.071], [10.471, 7.177, 15.694], [8.854, 1.706, 15.554], [4.967, 9.531, 16.01], [2.056, 1.238, 13.237], [9.276, 5.227, 16.086], [1.678, 1.538, 14.559], [6.01, 2.825, 14.203], [0.97, 4.744, 16.111], [0.895, 8.772, 17.389], [6.941, 9.562, 14.003]]}, "structure_after_r2SCAN": {"cell_angstrom": [10.5, 10.5, 29.0], "elements": "O O O O Si O Si O O O O O Si O O Si Si Si O Si Si O O O Si O Si O O Si O O O Si O O O O O Si Si O O Si O O O O O Si Si O O O O O O Si Si O Si O O O Si Si O O Si O O Si O Hf Hf O O O O O O O O O O O O Hf O O Hf Hf O O O Hf Hf O O Hf O Hf Hf O Hf Hf Hf Hf O O Hf O Hf O O O O O O O O O O Hf O O O O Hf Hf Hf Hf O O O O Hf O Hf O O Hf O O Gd Gd Gd O O O O O O O O Gd B O Gd B O O O Gd", "tags": "01001111001000010100011011110001001000001110110010001011111100011010110121211222221112211222122211121112112111222212111121112122211212222221211111111111111111111111", "positions_angstrom": [[7.958, 3.794, 7.664], [6.295, 8.642, 10.001], [5.118, 6.359, 5.364], [9.864, 5.05, 6.114], [3.024, 9.394, 9.715], [0.584, 3.069, 9.623], [3.289, 4.071, 10.898], [7.148, 8.086, 12.341], [9.252, 0.925, 7.816], [0.346, 1.408, 5.683], [4.685, 3.748, 11.628], [6.62, 9.999, 7.678], [1.799, 3.466, 8.627], [5.679, 4.941, 7.453], [5.818, 0.955, 5.505], [0.058, 6.455, 11.764], [1.825, 1.175, 6.36], [6.78, 7.394, 10.97], [1.164, 7.209, 6.571], [4.845, 2.131, 6.056], [5.746, 4.946, 5.82], [6.412, 3.763, 9.726], [8.602, 0.677, 10.364], [1.703, 10.051, 6.366], [1.668, 10.472, 12.25], [3.889, 6.74, 12.996], [7.269, 4.117, 13.817], [7.275, 4.269, 12.178], [5.318, 7.782, 7.694], [0.31, 5.913, 7.145], [3.46, 8.271, 6.019], [2.072, 9.185, 13.06], [8.858, 8.914, 8.845], [5.643, 9.071, 8.627], [3.559, 8.162, 10.615], [2.117, 8.838, 8.445], [7.311, 4.863, 5.356], [4.976, 3.59, 5.304], [1.847, 2.175, 7.648], [2.095, 8.552, 6.846], [9.227, 7.403, 9.415], [10.082, 6.555, 13.272], [0.053, 0.004, 11.94], [9.296, 1.217, 6.186], [7.026, 5.516, 14.606], [3.201, 3.43, 9.398], [4.357, 10.012, 8.945], [9.771, 6.56, 8.171], [7.924, 6.727, 10.008], [6.4, 3.652, 8.137], [5.002, 7.804, 6.094], [8.697, 2.614, 5.61], [10.229, 5.024, 11.106], [8.28, 0.032, 5.637], [10.214, 7.604, 10.647], [5.668, 8.479, 15.415], [3.36, 5.621, 10.482], [8.743, 10.476, 8.98], [9.306, 1.022, 11.892], [1.659, 6.697, 11.84], [6.719, 10.214, 6.041], [3.318, 1.574, 5.782], [5.481, 2.404, 7.566], [9.912, 2.522, 11.857], [0.396, 3.559, 11.147], [8.514, 4.124, 6.168], [2.316, 10.462, 10.694], [6.064, 8.851, 5.416], [6.076, 4.48, 11.148], [5.805, 6.097, 11.052], [1.253, 4.799, 7.878], [3.267, 6.854, 11.519], [6.552, 2.538, 21.588], [8.075, 9.95, 19.536], [8.016, 2.536, 22.98], [8.68, 10.055, 15.36], [10.353, 4.335, 19.813], [1.298, 6.039, 21.591], [1.299, 9.543, 21.588], [1.301, 2.542, 21.598], [9.274, 9.552, 21.39], [4.062, 7.792, 23.347], [6.788, 2.341, 16.546], [9.447, 2.983, 17.343], [2.814, 0.174, 19.151], [6.869, 4.284, 23.41], [4.026, 9.553, 21.391], [1.111, 9.49, 19.145], [5.348, 0.275, 15.059], [4.061, 4.29, 23.357], [5.438, 7.787, 21.881], [8.021, 6.035, 22.979], [5.259, 6.289, 17.523], [1.624, 7.791, 23.4], [9.277, 2.539, 21.398], [5.432, 0.789, 21.88], [1.745, 7.003, 17.228], [4.351, 9.74, 17.001], [2.683, 5.303, 18.053], [10.683, 0.792, 21.882], [5.208, 0.833, 19.748], [6.895, 7.301, 18.052], [4.494, 9.474, 18.944], [6.874, 7.786, 23.406], [4.154, 6.024, 19.183], [5.049, 2.314, 15.582], [8.021, 9.54, 22.977], [3.502, 2.06, 19.306], [8.202, 1.437, 19.247], [0.32, 0.74, 19.843], [2.771, 6.039, 22.977], [6.548, 9.538, 21.591], [2.769, 2.54, 22.985], [9.308, 4.29, 23.354], [1.737, 2.681, 18.385], [1.617, 0.789, 23.409], [2.819, 2.099, 15.277], [4.165, 4.239, 15.716], [2.918, 7.9, 18.829], [6.581, 9.388, 18.355], [9.308, 0.788, 23.355], [0.309, 7.759, 19.829], [5.062, 4.251, 19.725], [9.426, 6.122, 19.315], [6.866, 0.789, 23.406], [9.555, 9.73, 18.289], [4.059, 0.792, 23.353], [1.62, 4.293, 23.412], [10.686, 7.792, 21.878], [10.206, 2.514, 19.044], [9.658, 8.829, 16.496], [10.685, 4.288, 21.886], [7.72, 5.369, 18.523], [9.276, 6.041, 21.394], [9.313, 7.793, 23.347], [4.028, 6.036, 21.394], [2.77, 9.543, 22.975], [4.026, 2.544, 21.399], [5.433, 4.285, 21.885], [4.353, 2.513, 17.635], [6.55, 6.034, 21.595], [2.433, 3.746, 16.615], [5.341, 7.678, 19.75], [8.209, 7.461, 16.554], [4.951, 6.269, 15.106], [6.809, 3.07, 18.531], [1.763, 7.346, 14.019], [3.013, 7.113, 15.768], [8.18, 7.769, 19.532], [10.393, 6.245, 17.628], [1.934, 3.706, 11.727], [0.529, 1.594, 14.878], [8.742, 3.691, 14.356], [8.194, 0.823, 12.998], [10.766, 7.52, 15.535], [8.948, 1.827, 15.516], [5.071, 9.65, 15.856], [2.145, 1.266, 13.115], [9.478, 5.623, 15.495], [1.8, 1.631, 14.438], [6.109, 3.012, 14.077], [1.176, 4.895, 15.707], [1.155, 9.015, 17.252], [7.074, 9.578, 13.936]]}, "run_times": ["melt and quench of 2 cells with the learned potential PET-MAD, 64 runs (164 atoms): 2,567 to 9,556 s each on 4 vCPUs (AMD EPYC, Intel Xeon).", "r²SCAN relaxation in VASP, 128 runs (164 atoms): 756 to 5,720 s each on 16 vCPUs (AMD EPYC, Intel Xeon).", "HSE06 single point in VASP, 4 runs (164 atoms): 1,456 to 2,248 s each on 16 vCPUs (AMD EPYC, Intel Xeon)."]}